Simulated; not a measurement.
{"formula": "NpRh3H", "space_group": "Pm-3m", "property": "orbital make-up of the electronic states", "method": {"name": "r²SCAN, with Löwdin's projections of the states", "program": "our DFT code", "known_error": "In our tests on 61 crystals, our DFT code and VASP agreed within 0.05 eV on a centre and 1 point on a share nine times in ten, but another choice of orbitals often changes a share by 10 to 60% of itself, and typically moves a centre by 0.1 eV, or by 0.3 for an early metal's d and 0.7 for a metal's p."}, "notes": ["Our DFT code projects the states on free atoms' orbitals, made orthogonal by Löwdin's method, and our own script averages over energy, so counts and shares are approximate.", "A shell's centre is the mean energy of the middle 80% of its filled states, over all its element's atoms, and its marks are the means around their 10% and 90% points. Its count includes its share of the bonds, so a formally empty shell has one too.", "Energies are from the Fermi level, and states are counted down to −12 eV, or −17 for Np 6d. A shell may have gaps between its marks, so its centre is a mean and needn't be a level. Weight in a distant band can pull a mark far out, and the centre too.", "In reality the 5f states of Np are much changed by spin–orbit coupling and by correlation, which are left out, so their figures are only a rough guide.", "Densities of states are of both spins, and are converged to about 5%, except beside narrow peaks and in dips. Those at the Fermi level are averaged over about 0.1 eV, so beside a steep edge they take in its tail.", "The rest of the states lies in shells that aren't named, such as most elements' outer s, or in no orbital, as between the atoms. Most metals' empty p shells aren't projected on, so their neighbours' counts and shares take in part of that weight.", "The d shell of Np is wide enough to take in part of the neighbours' states, so its weight in the filled states and at the Fermi level can be too high.", "The remaining notes are on the crystal's structure and ground state.", "A partly filled 5f shell has several states in r²SCAN, and a calculation can end in one that is up to 0.1 eV per atom above the lowest, with another gap and another ranking of the magnetic orders. In our tests, r²SCAN's volumes for metals with moments on uranium, plutonium or americium ran from 6% too small to 15% too large.", "The ground state's moments on neptunium are the spins alone, without the orbital moments that spin–orbit coupling brings. The real moments on neptunium, and their order, may be quite different, and in many such metals they vanish.", "DFT can miss strong correlation in the 5f bands of neptunium, so the real states at the Fermi level may be quite different.", "r²SCAN can give a metal moments that are too large, or that the real one lacks, and can choose the wrong order."], "caution": "The crystal's structure or ground state is in some doubt; see the notes after the results.", "structure": {"cell": {"a": 4.07}, "sites": [["Np", "1a", 0, 0, 0], ["Rh", "3c", 0, 0.5, 0.5], ["H", "1b", 0.5, 0.5, 0.5]], "relaxed_in": "r²SCAN", "starting_structure": "a calculated one from the Alexandria database"}, "values": {"filled_shells": {"Np 6d": {"electrons_per_atom": 2.7, "centre_eV": -3.18, "lower_mark_eV": -5.1, "upper_mark_eV": -0.9}, "Np 5f": {"electrons_per_atom": 3.9, "centre_eV": -1.07, "lower_mark_eV": -3.0, "upper_mark_eV": -0.4}, "Rh 4d": {"electrons_per_atom": 8.2, "centre_eV": -2.66, "lower_mark_eV": -4.5, "upper_mark_eV": -0.9}, "H 1s": {"electrons_per_atom": 1.0, "centre_eV": -7.67, "lower_mark_eV": -8.7, "upper_mark_eV": -4.8}}, "states_at_the_fermi_level_per_eV_per_atom": 0.82, "mean_states_per_eV_per_atom_in_ranges_from_the_fermi_level": {"−1.5 to 0 eV": 1.09, "−0.3 to 0 eV": 0.87, "0 to 0.3 eV": 0.75, "0 to 1.5 eV": 0.73}, "shares_at_the_fermi_level_percent": {"Rh 4d": 79, "Np 5f": 9, "Np 6d": 5, "the rest": 6}, "states_at_the_fermi_level_per_eV_per_atom_of_its_element": {"Np 6d": 0.21, "Np 5f": 0.38, "Rh 4d": 1.08, "H 1s": 0.015}}, "ground_state": {"method": "r²SCAN", "program": "our DFT code", "energy_above_hull_meV_per_atom": 0, "magnetic_order": "antiferromagnetic", "kind_of_order_is_decided_in_this_method": false}, "notes_on_the_results": {"notes": ["Within 1.5 eV of the Fermi level the density of states, per eV and atom and averaged over about 0.1 eV, is highest (1.59) at −0.60 eV. It stays above half of that from −2.73 to +0.13 eV, which reaches beyond those 1.5 eV. Within 1.5 eV of the Fermi level it is lowest (0.29) at +0.55 eV.", "The remaining notes are on the crystal's structure and ground state.", "In its magnetic order, a distortion strains the crystal by up to 0.2%, which is averaged out in the structure that is given.", "Its orders lie further apart than couplings of spins could put them, mostly by their fillings of the 5f orbitals, so the order is in doubt."]}, "run_times": {"this_property": ["Our DFT code, r²SCAN single point with density of states (10 atoms, 324 k-points, 2,304-point k-mesh for the density of states, spin-polarised): 25 s on 16 vCPUs (AMD EPYC)."]}}